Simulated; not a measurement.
{"formula": "LiPaBr5", "space_group": "C2/c", "property": "magnetic ordering temperature, exchange couplings and magnons", "method": {"name": "r²SCAN+rVV10 fit to collinear orders' energies, with a classical Monte Carlo", "program": "The DFT code and UppASD 6.0.2", "known_error": "Our tests had too few crystals with such spins to give its error."}, "notes": ["These values belong to the calculated collinear order, which may well not be the real one, and another order would have others.", "The couplings are from the energies of collinear orders, with the relaxed crystal held. 12 runs were made, in cells of up to 28 atoms. The k-meshes have 12 to 30 points.", "The Curie–Weiss temperature is much rougher than an ordering temperature, and can have the wrong sign where couplings compete.", "With the same couplings, quantum spins S would have mean-field and Curie–Weiss temperatures (S + 1)/S times as large as these classical ones.", "The remaining notes are on the crystal's structure and ground state.", "Few compounds of Pa have been made, so a missing competing phase is likelier than usual.", "A partly filled 5f shell has several states in r²SCAN, and a calculation can end in one that is up to 0.1 eV per atom above the lowest, with another gap and another ranking of the magnetic orders.", "r²SCAN puts the filled 5f levels of protactinium too high and the empty ones too low, so the real gap may be much wider than r²SCAN's, as it was by 1.5 to 2 eV in our tests of three dioxides.", "With spin–orbit coupling a gap in r²SCAN+rVV10 is usually too narrow, so it needn't be nearer the real one than the gap without.", "r²SCAN+rVV10 can choose the wrong magnetic order, or give one to a crystal that really has none."], "caution": "The crystal's structure or ground state is in some doubt; see the notes after the results.", "structure": {"cell": {"a": 10.777, "b": 9.48, "c": 10.776, "beta": 117.74}, "sites": [["Li", "4e", 0, 0.1416, 0.25], ["Pa", "4c", 0.25, 0.25, 0], ["Br", "4e", 0, 0.6734, 0.25], ["Br", "8f", 0.1153, 0.3163, 0.1567], ["Br", "8f", 0.1713, 0.0309, 0.4786]], "relaxed_in": "r²SCAN+rVV10", "starting_structure": "a calculated one from the Alexandria database"}, "values": {"neel_temperature_K": null}, "ground_state": {"method": "r²SCAN+rVV10", "program": "dft", "energy_above_hull_meV_per_atom": 70, "magnetic_order": "antiferromagnetic"}, "notes_on_the_results": {"notes": ["Because of the f moments of Pa, none of the figures below is given as a value.", "They are fitted to E = −Σ J e·e over pairs of unit vectors, so a positive J favours parallel spins. There are 5 couplings, out to 9.2 Å, which take in those of longer bonds. Of the couplings, 2 are too small to tell from none, and taken as none. The fit misses the energies by 0.01 meV per spin, where those energies span 0.72 meV per spin. The spins are Pa 1.0 μB, by the orders' net moments. Spin–orbit coupling is left out, and the functional describes the f moments of Pa badly, so what follows may be far from the truth.", "The chief couplings in meV, each with the first atom's number of such neighbours and how their spins lie: Pa–Pa −0.30 (2 at 5.57 Å, opposed), −0.01 (4 at 7.18 Å, opposed), −0.05 (2 at 9.22 Å, opposed).", "All of one atom's couplings add up to: Pa +0.72 meV. In such a sum each counts as positive where it favours this order. In the model, parallel spins lie 0.72 meV per spin above this order, with the structure held.", "In the model this order is stable against every small turn, so no spiral, canting or other order lies lower.", "In a classical Monte Carlo (UppASD) it orders at 1.3 K, against 2.8 K in mean field. The Curie–Weiss temperature is −2.8 K for these classical spins.", "Magnons, by UppASD's linear spin-wave theory without anisotropy: their band is 1.4 meV wide, and long waves travel at 1.1 km/s in the fastest direction and 0.19 in the slowest.", "The remaining notes are on the crystal's structure and ground state.", "The ground state's moments on protactinium are the spins alone, without the orbital moments that spin–orbit coupling brings. The real moments on protactinium, and their order, may be quite different, or they may vanish."]}, "run_times": {"this_property": ["r²SCAN+rVV10 single point, 12 runs (spin-polarised): from 16 s (28 atoms, 18 k-points) to 80 s (14 atoms, 30 k-points) on 16 vCPUs (Intel Xeon), summing to 6.5 min.", "UppASD, classical Heisenberg Monte Carlo temperature scan with the model's ground state and spin waves (2 spins and 8 couplings per cell, supercells of some thousands of spins): 20 s on 16 vCPUs (Intel Xeon).", "Together these used 1.8 vCPU-hours."]}}